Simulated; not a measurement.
{"formula": "Fe5Pt4", "space_group": "I4/mmm", "property": "electric field gradients and quadrupole couplings", "method": {"name": "r²SCAN", "program": "dft", "known_error": "These runs use the DFT code's usual PAW data, as the ground state did."}, "notes": ["The gradients are for atoms at rest. Vzz is the tensor's principal value of largest size. A site's number counts its element's sites in the structure's order.", "Spin–orbit coupling is left out, which can move the gradients at and beside Pt. In our tests it moved some heavy elements' by next to nothing, and Bi's in Bi₂Se₃ by over half.", "We haven't compared a gradient at Pt with measurement, so the known error doesn't cover it.", "The gradients are those of the magnetic state, whose order, uneven filling of the orbitals or slight distortion can give a site a gradient or an asymmetry that the structure's symmetry forbids. Where it makes a site's atoms differ, the largest is given.", "The remaining notes are on the crystal's structure and ground state.", "r²SCAN puts the magnetic metals Cr, Fe and Co too low in energy beside many of their compounds, so one that has been made can seem unstable, most of all where that element is among its competing phases.", "r²SCAN can give a metal moments that are too large, or that the real one lacks, and can choose the wrong order."], "caution": "Some of these results are doubtful; see the notes after them.", "values": {"sites": {"Fe1": {"Vzz_1e21_V_per_m2": 3.47, "asymmetry": 0.0}, "Fe2": {"Vzz_1e21_V_per_m2": -1.55, "asymmetry": 0.11}, "Pt": {"Vzz_1e21_V_per_m2": -5.04, "asymmetry": 0.07, "Vzz_axis": "at right angles to c"}}}, "structure": {"cell": {"a": 8.024, "c": 3.867}, "sites": [["Fe", "2a", 0, 0, 0], ["Fe", "8i", 0.3327, 0, 0], ["Pt", "8h", 0.3322, 0.3322, 0]], "relaxed_in": "r²SCAN", "starting_structure": "a calculated one from the Alexandria database"}, "ground_state": {"method": "r²SCAN", "program": "dft", "energy_above_hull_meV_per_atom": 74, "magnetic_order": "ferromagnetic"}, "notes_on_the_results": {"notes": ["Among the atoms of Pt, Vzz lies along 2 different directions.", "By Löwdin's projections in the DFT code, Pt's d orbitals hold 9.07 electrons, and dxy + dx²−y² − (dxz + dyz)/2 − dz² is 0.00, with z along the axis of Vzz. These counts move charge from anions to cations, so they compare only between sites with like neighbours, and to about 0.03 electron. A positive imbalance makes Vzz more positive, but uneven p orbitals, which aren't counted, often outweigh it.", "The gradient at Pt is what is left of large parts that cancel.", "At Fe1 and Fe2, a coarser mesh of k-points may change the gradient by up to a quarter, or by 0.04 × 10²¹ V/m² where it is small.", "The remaining notes are on the crystal's structure and ground state.", "Another structure of this formula, one from Alexandria in space group I4/mmm too but with its atoms arranged differently, lies 12 meV per atom below the crystal."]}, "run_times": {"this_property": ["r²SCAN single point with electric field gradients (9 atoms, 3,000 k-points, spin-polarised): 36 s on 16 vCPUs (Intel Xeon).", "r²SCAN single point with electric field gradients on a coarser k-mesh as a check (9 atoms, 1,536 k-points, spin-polarised): 3.1 min on 4 vCPUs (Intel Xeon).", "r²SCAN single point (9 atoms, 648 k-points, spin-polarised): 1.9 min on 4 vCPUs (AMD EPYC).", "Together these used 30 vCPU-minutes."]}}